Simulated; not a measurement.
{"formula": "K3Br2F", "space_group": "Pnma", "property": "Bader charges", "method": {"name": "r²SCAN+rVV10, with Bader's analysis of the density", "program": "our DFT code", "known_error": "In our tests on over 100 crystals, our DFT code's and VASP's mean charges of an element differed by 0.01 e in the median, and by about 0.3 e at most, in perchlorates, where our DFT code's match a calculation with all the electrons."}, "notes": ["A Bader charge is not an oxidation state: in a salt it's usually smaller, and in an alloy it also counts how the atoms share the space.", "Our own script averages the atoms' charges, and gives any maximum of the density on a bond between two like atoms of a non-metal or metalloid to those atoms.", "The remaining notes are on the crystal's structure and ground state.", "The gap of a halide in r²SCAN+rVV10 is typically 25 to 35% too narrow, by our tests."], "values": {"mean_charges_e": {"K": 0.85, "Br": -0.83, "F": -0.88}, "mean_basin_volumes_Å3": {"K": 21.8, "Br": 47.1, "F": 18.9}}, "structure": {"cell": {"a": 12.466, "b": 4.439, "c": 13.045}, "sites": [["K", "4c", 0.0616, 0.25, 0.1481], ["K", "4c", 0.2232, 0.25, 0.7953], ["K", "4c", 0.358, 0.25, 0.0544], ["Br", "4c", 0.3334, 0.25, 0.4861], ["Br", "4c", 0.4887, 0.25, 0.8321], ["F", "4c", 0.2491, 0.25, 0.2103]], "relaxed_in": "r²SCAN+rVV10", "starting_structure": "a calculated one from the Alexandria database"}, "ground_state": {"method": "r²SCAN+rVV10", "program": "our DFT code", "energy_above_hull_meV_per_atom": 46, "magnetic_order": "none"}, "run_times": {"this_property": ["Our DFT code, r²SCAN+rVV10 single point with Bader charges (24 atoms, 48 k-points): 31 s on 16 vCPUs (Intel Xeon)."]}}